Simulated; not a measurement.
{"material": "amorphous SiO₂/largely crystalline HfO₂ with an oxide layer of 75% Ti and 25% Te", "family": "dipole layers between amorphous silica and largely crystalline hafnia", "design": {"dopant": "Ti", "codopant": "Te", "share": 25}, "added_cations_1e14_per_cm2": {"Te": 1.81, "Ti": 5.44}, "method": "Learned potentials made this structure. NEP89 quenched the two films, and PET-MAD relaxed them, and then, with every mass set to 25 u, melted the middle of the stack at 5000 K, held it at 3200 K for 4.5 ps, cooled it to 1400 K in 9 ps and then to 100 K, and relaxed it. r²SCAN at 500 eV (PAW, Γ point, dipole correction) then relaxed it for up to 12 steps, towards 0.12 eV/Å. Atoms tagged 0 stayed where the potentials put them, and those tagged 2 moved as one body. The undoped stacks' and crystalline oxides' values were calculated beforehand in the DFT code, with the same PAW files. A threshold shift is the vacuum step of a blank, which is the same stack with a layer of HfO₂, less this stack's.", "check_against_measurements": "This method missed its check: for six elements, differences between mean shifts were 0.32 V off, where 0.25 was allowed and predicting no change gives 0.44. That supports a large change's direction, and not its size. The other quantities are unchecked. No measured shift was compared for Te. Measured with Ti alone, in other stacks: about +0.25 V for 1 nm of its oxide (Maeng et al., Applied Physics Letters 96, 082905, 2010).", "limits": "There is no silicon channel, gate metal or fixed charge, and the layer was put at the interface by hand. The potentials have no explicit long-range electrostatics. PET-MAD's energies favour large dipoles more than r²SCAN's do, so it probably exaggerates differences between layers. The slab's free faces can set its gap. The melt's height is fixed by an assumed volume for each oxide, which the added thickness mostly repeats.", "note": "This is one small glass. Its step scatters from glass to glass by 0.6 to 1.2 V, depending on the layer, so only the mean of many is a prediction. A state's shares are as the DFT code divides it among the atoms, and another division would give other shares.", "zero_of_the_shifts": "The blank only adds HfO₂ to HfO₂, which should shift nothing, yet its vacuum step lies 0.26 ± 0.05 V from that of the stack with no layer, for an unknown cause. So the zero of these shifts is unsure by about that much, and those from the blank were mostly more negative than the measured ones.", "threshold_shift_of_all_cells_V": {"mean": -0.373, "standard_error": 0.063, "cells": 126, "mean_from_the_stack_with_no_layer": -0.104}, "r2SCAN": {"vacuum_step_hafnia_less_silica_eV": -0.594, "slab_gap_eV": 2.988, "highest_filled_state_shares": {"Si": 0.0, "O": 0.95, "Hf": 0.05, "Ti": 0.0, "Te": 0.0}, "lowest_empty_state_shares": {"Si": 0.0, "O": 0.22, "Hf": 0.02, "Ti": 0.73, "Te": 0.03}, "threshold_shift_V": -0.647, "largest_force_left_eV_per_angstrom": 0.107, "dopants": {"Te": {"effective_coordination_number": 3.1, "oxygen_bond_angstrom": 1.911, "share_of_its_oxygens_on_Si": 0.33, "share_of_its_oxygens_on_Hf": 0.33}, "Ti": {"effective_coordination_number": 4.57, "oxygen_bond_angstrom": 1.879, "share_of_its_oxygens_on_Si": 0.26, "share_of_its_oxygens_on_Hf": 0.61}}, "Si_O_Si_bridges": 44, "oxygens_on_one_Si": 8, "O_O_bonds": 0}, "structure_from_the_learned_potentials": {"cell_angstrom": [10.5, 10.5, 29.0], "elements": "Si Si O O O O Si Si O Si Si Si O O Si O O O O O Si Si Si O Si Si O O Si Si O Si O O O O O Si Si O O O O O O O O O O O Si O Si O O O Si O O O Si O O O O O O O O Si Si O O O O O Hf Hf Hf O O O Hf O O O O O Hf O Hf O Hf O O O O Hf O O Hf O Hf Hf Hf O O Hf Hf O Hf O O O O O Hf O O O O O Hf Hf Hf O Hf O Hf O O O O O O Hf O O O O O Hf O Hf Ti Ti O O O O Te O O Ti Ti O O O Te Ti O O O O O O O Ti", "tags": "111011101000100000101010100111110001000011100110010010100101111001100101112111111212122221212121122212221112112222121112212121122211112222221121111111111111111111111111", "positions_angstrom": [[1.487, 0.305, 13.474], [8.243, 0.96, 9.144], [1.834, 5.693, 9.484], [2.651, 1.291, 7.147], [2.35, 1.561, 12.92], [9.884, 8.61, 11.282], [3.688, 8.943, 12.526], [8.625, 1.405, 6.037], [7.683, 9.094, 12.667], [2.862, 2.906, 7.077], [1.826, 6.92, 8.43], [10.411, 3.842, 5.988], [3.727, 7.388, 12.992], [6.499, 3.457, 7.31], [7.624, 4.631, 7.355], [4.256, 3.054, 6.156], [7.015, 5.874, 6.531], [8.949, 10.359, 5.615], [4.908, 9.816, 13.132], [7.37, 8.236, 5.489], [10.477, 10.138, 11.088], [3.783, 0.12, 7.184], [2.77, 4.441, 9.863], [3.461, 9.398, 6.153], [8.351, 8.074, 11.581], [7.291, 8.768, 8.695], [8.755, 1.414, 7.68], [8.291, 6.586, 12.253], [8.7, 5.052, 12.662], [7.757, 3.901, 10.185], [7.81, 4.098, 13.638], [5.046, 4.47, 11.707], [2.096, 7.242, 5.284], [6.136, 8.044, 7.805], [7.091, 1.838, 5.551], [4.238, 3.258, 12.425], [9.135, 4.276, 6.9], [0.604, 6.722, 5.771], [6.324, 7.329, 6.342], [3.176, 3.6, 8.536], [0.097, 0.238, 12.621], [5.626, 3.366, 15.472], [7.771, 2.336, 9.814], [7.843, 4.937, 8.918], [9.776, 2.42, 5.405], [7.552, 8.07, 10.146], [1.664, 8.31, 9.19], [1.421, 3.504, 6.57], [3.222, 7.095, 7.607], [8.927, 4.284, 11.243], [3.409, 7.758, 6.129], [8.639, 8.682, 7.736], [4.872, 6.617, 13.835], [4.869, 7.239, 5.62], [3.672, 8.963, 10.917], [10.0, 7.893, 5.506], [8.78, 8.806, 6.088], [1.472, 10.384, 10.424], [7.026, 10.352, 8.943], [6.37, 4.023, 10.975], [2.616, 3.086, 12.485], [5.47, 5.506, 12.862], [2.068, 3.488, 10.992], [5.224, 0.85, 6.96], [3.758, 9.966, 8.645], [10.09, 5.175, 13.508], [4.079, 5.093, 10.569], [0.204, 5.249, 5.151], [0.657, 6.54, 7.388], [2.659, 9.46, 9.764], [5.748, 2.313, 6.438], [9.411, 0.384, 10.118], [0.891, 7.648, 17.94], [8.997, 2.584, 19.996], [7.949, 2.551, 23.844], [3.968, 7.318, 17.868], [4.809, 4.241, 19.724], [4.862, 0.634, 19.667], [4.918, 7.924, 19.721], [4.255, 6.056, 15.252], [8.971, 9.357, 19.344], [2.699, 6.055, 23.838], [7.674, 9.751, 17.78], [10.39, 2.554, 23.787], [6.214, 9.584, 20.259], [7.951, 6.049, 23.839], [2.692, 9.554, 23.841], [10.344, 7.806, 21.83], [9.095, 7.802, 23.417], [0.796, 0.866, 17.973], [6.508, 9.55, 22.316], [0.872, 9.577, 20.245], [9.096, 0.8, 23.419], [1.083, 6.225, 20.199], [7.621, 4.297, 22.027], [10.439, 2.009, 14.785], [9.483, 9.854, 16.431], [3.842, 0.802, 23.417], [5.094, 0.801, 21.832], [7.624, 0.798, 22.031], [2.082, 2.48, 18.257], [5.095, 7.8, 21.83], [3.842, 7.803, 23.414], [3.845, 4.303, 23.418], [5.304, 7.895, 16.393], [3.761, 9.506, 19.676], [0.193, 2.986, 16.998], [1.259, 6.055, 22.311], [7.524, 6.008, 18.398], [6.294, 6.02, 20.036], [6.509, 6.049, 22.316], [7.622, 7.802, 22.029], [5.094, 4.301, 21.834], [10.346, 0.802, 21.831], [3.721, 6.014, 20.034], [10.391, 6.054, 23.784], [2.392, 6.142, 18.542], [3.854, 9.237, 15.95], [3.701, 4.57, 17.796], [2.372, 7.806, 22.022], [2.374, 0.805, 22.025], [3.697, 2.518, 19.616], [6.508, 2.548, 22.317], [7.547, 2.575, 18.567], [1.256, 9.555, 22.312], [2.544, 2.651, 16.104], [10.202, 0.73, 19.702], [10.386, 9.555, 23.786], [1.259, 2.554, 22.314], [2.697, 2.554, 23.842], [6.24, 2.602, 20.176], [6.899, 1.034, 14.046], [9.067, 6.211, 19.784], [8.805, 1.011, 18.137], [5.133, 9.55, 23.784], [9.096, 4.299, 23.414], [5.139, 2.55, 23.79], [5.141, 6.054, 23.79], [7.944, 9.551, 23.849], [2.373, 4.304, 22.027], [1.001, 2.418, 20.098], [10.128, 4.334, 19.707], [10.345, 4.3, 21.828], [10.296, 7.878, 19.758], [1.076, 3.358, 15.356], [6.562, 9.709, 13.96], [6.376, 8.121, 18.191], [3.508, 0.906, 17.677], [0.084, 7.625, 14.861], [1.114, 5.302, 15.719], [1.095, 6.193, 14.063], [6.379, 6.054, 16.616], [2.252, 9.443, 13.035], [9.932, 1.383, 16.488], [7.19, 2.705, 14.739], [6.137, 4.142, 18.132], [6.696, 9.457, 15.923], [1.947, 4.007, 13.636], [3.565, 0.605, 15.809], [10.178, 8.159, 16.57], [6.315, 0.773, 18.203], [8.739, 7.441, 17.321], [8.127, 2.334, 16.237], [1.315, 4.42, 18.554], [1.709, 0.23, 15.134], [5.938, 7.707, 14.356], [8.651, 4.34, 18.229], [5.079, 4.731, 16.512]]}, "structure_after_r2SCAN": {"cell_angstrom": [10.5, 10.5, 29.0], "elements": "Si Si O O O O Si Si O Si Si Si O O Si O O O O O Si Si Si O Si Si O O Si Si O Si O O O O O Si Si O O O O O O O O O O O Si O Si O O O Si O O O Si O O O O O O O O Si Si O O O O O Hf Hf Hf O O O Hf O O O O O Hf O Hf O Hf O O O O Hf O O Hf O Hf Hf Hf O O Hf Hf O Hf O O O O O Hf O O O O O Hf Hf Hf O Hf O Hf O O O O O O Hf O O O O O Hf O Hf Ti Ti O O O O Te O O Ti Ti O O O Te Ti O O O O O O O Ti", "tags": "111011101000100000101010100111110001000011100110010010100101111001100101112111111212122221212121122212221112112222121112212121122211112222221121111111111111111111111111", "positions_angstrom": [[1.473, 0.479, 13.433], [8.225, 0.98, 9.144], [1.831, 5.707, 9.481], [2.651, 1.291, 7.147], [2.374, 1.709, 12.899], [9.944, 8.674, 11.274], [3.666, 9.108, 12.48], [8.625, 1.405, 6.037], [7.718, 9.261, 12.537], [2.862, 2.906, 7.077], [1.826, 6.92, 8.43], [10.411, 3.842, 5.988], [3.704, 7.561, 12.961], [6.499, 3.457, 7.31], [7.624, 4.631, 7.355], [4.256, 3.054, 6.156], [7.015, 5.874, 6.531], [8.949, 10.359, 5.615], [4.892, 10.014, 13.001], [7.37, 8.236, 5.489], [10.486, 10.216, 11.066], [3.783, 0.12, 7.184], [2.799, 4.476, 9.838], [3.461, 9.398, 6.153], [8.397, 8.171, 11.546], [7.291, 8.768, 8.695], [8.755, 1.414, 7.68], [8.348, 6.697, 12.225], [8.747, 5.168, 12.618], [7.794, 3.932, 10.201], [7.791, 4.263, 13.554], [5.078, 4.582, 11.656], [2.096, 7.242, 5.284], [6.136, 8.044, 7.805], [7.091, 1.838, 5.551], [4.276, 3.393, 12.406], [9.135, 4.276, 6.9], [0.604, 6.722, 5.771], [6.324, 7.329, 6.342], [3.176, 3.6, 8.536], [0.093, 0.389, 12.565], [5.608, 3.554, 15.34], [7.787, 2.37, 9.814], [7.843, 4.937, 8.918], [9.776, 2.42, 5.405], [7.587, 8.073, 10.126], [1.644, 8.325, 9.164], [1.421, 3.504, 6.57], [3.222, 7.095, 7.607], [8.989, 4.362, 11.218], [3.409, 7.758, 6.129], [8.639, 8.682, 7.736], [4.908, 6.81, 13.719], [4.869, 7.239, 5.62], [3.633, 9.01, 10.881], [10.0, 7.893, 5.506], [8.78, 8.806, 6.088], [1.458, 10.448, 10.358], [7.026, 10.352, 8.943], [6.416, 4.066, 10.998], [2.654, 3.225, 12.453], [5.484, 5.701, 12.735], [2.105, 3.525, 10.948], [5.224, 0.85, 6.96], [3.758, 9.966, 8.645], [10.096, 5.304, 13.537], [4.128, 5.151, 10.475], [0.204, 5.249, 5.151], [0.657, 6.54, 7.388], [2.625, 9.488, 9.731], [5.748, 2.313, 6.438], [9.398, 0.409, 10.094], [0.951, 7.982, 17.696], [9.084, 2.94, 19.79], [8.037, 2.915, 23.622], [4.04, 7.652, 17.673], [4.882, 4.599, 19.534], [4.938, 0.989, 19.453], [4.988, 8.269, 19.515], [4.313, 6.275, 15.14], [9.065, 9.663, 19.103], [2.787, 6.42, 23.615], [7.716, 10.089, 17.606], [10.479, 2.918, 23.564], [6.322, 9.946, 20.004], [8.039, 6.414, 23.616], [2.78, 9.919, 23.619], [10.433, 8.171, 21.608], [9.184, 8.167, 23.194], [0.868, 1.237, 17.761], [6.597, 9.915, 22.094], [0.961, 9.938, 20.018], [9.184, 1.164, 23.196], [1.18, 6.584, 19.968], [7.71, 4.662, 21.805], [10.537, 2.263, 14.623], [9.523, 10.174, 16.257], [3.931, 1.166, 23.194], [5.183, 1.165, 21.61], [7.712, 1.163, 21.808], [2.182, 2.843, 18.087], [5.184, 8.164, 21.607], [3.931, 8.168, 23.191], [3.933, 4.667, 23.196], [5.395, 8.158, 16.225], [3.849, 9.856, 19.487], [0.139, 3.354, 16.807], [1.347, 6.42, 22.088], [7.603, 6.349, 18.194], [6.371, 6.353, 19.827], [6.597, 6.414, 22.093], [7.711, 8.166, 21.806], [5.183, 4.666, 21.611], [10.434, 1.166, 21.608], [3.787, 6.358, 19.817], [10.48, 6.419, 23.561], [2.455, 6.475, 18.311], [3.98, 9.557, 15.793], [3.758, 4.872, 17.619], [2.461, 8.171, 21.8], [2.462, 1.17, 21.803], [3.779, 2.866, 19.43], [6.596, 2.912, 22.094], [7.626, 2.907, 18.376], [1.344, 9.92, 22.089], [2.524, 2.967, 15.95], [10.288, 1.072, 19.492], [10.475, 9.92, 23.564], [1.348, 2.918, 22.091], [2.786, 2.919, 23.62], [6.323, 2.936, 19.969], [6.891, 1.236, 13.859], [9.16, 6.571, 19.544], [8.866, 1.326, 17.977], [5.222, 9.915, 23.562], [9.184, 4.664, 23.192], [5.228, 2.915, 23.568], [5.23, 6.419, 23.567], [8.032, 9.916, 23.627], [2.462, 4.668, 21.805], [1.081, 2.775, 19.883], [10.192, 4.684, 19.482], [10.434, 4.664, 21.606], [10.409, 8.234, 19.542], [1.07, 3.704, 15.218], [6.571, 9.915, 13.798], [6.466, 8.417, 17.998], [3.567, 1.228, 17.505], [0.078, 7.909, 14.62], [1.248, 5.682, 15.558], [1.076, 6.47, 13.874], [6.453, 6.327, 16.423], [2.229, 9.608, 12.986], [9.996, 1.69, 16.324], [7.154, 2.877, 14.605], [6.199, 4.446, 17.944], [6.783, 9.708, 15.727], [1.989, 4.241, 13.504], [3.574, 0.882, 15.655], [10.218, 8.479, 16.346], [6.369, 1.124, 17.963], [8.798, 7.732, 17.063], [8.157, 2.573, 16.054], [1.369, 4.764, 18.318], [1.715, 0.391, 15.084], [5.981, 7.917, 14.184], [8.704, 4.673, 18.021], [5.152, 4.975, 16.359]]}, "run_times": ["melt and quench of 2 cells with the learned potential PET-MAD, 64 runs (168 atoms): 2,744 to 5,994 s each on 4 vCPUs (AMD EPYC, Intel Xeon).", "r²SCAN relaxation, 128 runs (168 atoms): 97 to 1,153 s each on 16 vCPUs (AMD EPYC, Intel Xeon).", "HSE06 single point, 4 runs (168 atoms): 422 to 689 s each on 16 vCPUs (AMD EPYC, Intel Xeon)."]}